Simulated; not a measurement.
{"material": "amorphous Hf₀.₅Sc₀.₅O₁.₅N₀.₁₇ on GaN", "family": "amorphous insulators on GaN and silicon carbide", "design": {"channel": "GaN", "host": "Sc", "guest": "Hf", "share": 0.5, "nitrogen": 0.1}, "what": "one periodic stack of amorphous Hf₀.₅Sc₀.₅O₁.₅N₀.₁₇ and GaN(0001), with two interfaces", "formula": "Ga120Hf20Sc20H18N128O67", "method": "Quenched from the melt with the learned potential PET-MAD, and partly relaxed in r²SCAN with the channel's inner planes held. The barriers use this stack's line-up, HSE06 edges for the channel, and dielectric-dependent PBE0 edges for the vibrating glass. The channel is two mirrored halves, whose backs are capped with hydrogen and face each other across a gap.", "check_against_measurements": {"summary": "Barriers for holes were compared with 18 photoemission values from three groups, mostly of simple oxides on GaN. A change of insulator within one group's values was 0.63 eV off, against 1.03 eV for predicting no change, but among the metal oxides alone it was hardly better than predicting no change. Barriers for electrons failed the same check (1.6 eV off, no better than no change), and oxynitrides, the interface's own dipole and the other properties are unchecked.", "properties": {"barrier for holes": {"bar": "missed, with an error in a change of 0.63 eV, where 0.5 was allowed and predicting no change gives 1.03", "least_change_taken_as_resolved": "0.65 eV"}}, "failed": {"barrier for electrons": "an error in a change of 1.63 eV, against a bar of 0.50 and 1.60 for predicting no change"}}, "known_limit": "Against 12 measured cases on GaN and SiC, ten of this method's conduction edges were within about 0.8 eV, as often high as low. MgO's was about 3 eV too low, and that of an oxide of Al and Ti 1.5 eV too high. So a change in the barrier for electrons between insulators was no better than predicting none.", "caveats": ["By our own rule, a cell is partly crystallised if its cations' strongest Bragg peak is over half a perfect crystal's. Glassy ones have 0.15 to 0.4 of it, and some lie between.", "The hybrid's gaps of these glasses can miss those of real films by about 2 eV either way. Silica's is 9.9 eV against a measured 8.9 (Afanas'ev and Stesmans, 2000), and MgO's barriers on GaN are 2.3 eV for holes and 0.1 for electrons, against a measured 1.2 and 2.8 (Supardan and colleagues, 2019)."], "against_photoemission": "This very pair wasn't compared. In the check's HfO₂ on GaN, the barrier for holes is 0.31 eV above the median of 2 series of measurements (whose values span 1.3 eV). Nitrogen moves the valence edge, and this design may miss by another amount.", "quench_ps": 13.8, "partly_crystallised": false, "strongest_bragg_peak_of_the_cations": 0.356, "barriers_ev": {"electrons": 0.964, "holes": 0.937}, "r2scan_gap_at_one_k_point_ev": 2.431, "largest_force_left_ev_angstrom": 0.069, "structure_from_learned_potential": {"lattice_angstrom": [[9.567, 5.524, 0.0], [-9.567, 5.524, 0.0], [0.0, 0.0, 44.525]], "sites_fractional": [["Ga", 0.0025, 0.4991, 0.6283], ["Ga", 0.1652, 0.8312, 0.6304], ["Ga", 0.9994, 0.998, 0.6298], ["Ga", 0.1669, 0.3285, 0.6298], ["Ga", 0.3319, 0.6666, 0.6304], ["Ga", 0.3335, 0.1665, 0.6297], ["Ga", 0.4975, 0.4996, 0.6297], ["Ga", 0.6686, 0.8287, 0.6344], ["Ga", 0.4991, 0.9973, 0.6282], ["Ga", 0.6638, 0.3357, 0.6289], ["Ga", 0.8364, 0.6668, 0.6299], ["Ga", 0.8338, 0.169, 0.6298], ["N", 0.168, 0.6673, 0.6149], ["N", 0.332, 0.9986, 0.6158], ["N", 0.1652, 0.1626, 0.6151], ["N", 0.3301, 0.4991, 0.616], ["N", 0.5046, 0.8312, 0.6167], ["N", 0.4974, 0.3339, 0.6148], ["N", 0.6679, 0.6657, 0.6166], ["N", 0.8304, 0.998, 0.6176], ["N", 0.6656, 0.1674, 0.6157], ["N", 0.8337, 0.4991, 0.6157], ["N", 0.0014, 0.8336, 0.6152], ["N", 0.0014, 0.3314, 0.6151], ["Ga", 0.1674, 0.6672, 0.5715], ["Ga", 0.3327, 0.9997, 0.5719], ["Ga", 0.1664, 0.166, 0.5716], ["Ga", 0.3327, 0.4999, 0.572], ["Ga", 0.5015, 0.8327, 0.5724], ["Ga", 0.4994, 0.3335, 0.5714], ["Ga", 0.667, 0.6672, 0.5724], ["Ga", 0.8323, 0.9991, 0.5727], ["Ga", 0.6668, 0.167, 0.5717], ["Ga", 0.8333, 0.5001, 0.5717], ["Ga", 0.0006, 0.8334, 0.5717], ["Ga", 0.0005, 0.333, 0.5716], ["N", 0.0, 0.5, 0.5574], ["N", 0.1667, 0.8333, 0.5574], ["N", 0.0, 0.0, 0.5574], ["N", 0.1667, 0.3333, 0.5574], ["N", 0.3333, 0.6667, 0.5574], ["N", 0.3333, 0.1667, 0.5574], ["N", 0.5, 0.5, 0.5574], ["N", 0.6667, 0.8333, 0.5574], ["N", 0.5, 0.0, 0.5574], ["N", 0.6667, 0.3333, 0.5574], ["N", 0.8333, 0.6667, 0.5574], ["N", 0.8333, 0.1667, 0.5574], ["Ga", 0.0, 0.5, 0.5135], ["Ga", 0.1667, 0.8333, 0.5135], ["Ga", 0.0, 0.0, 0.5135], ["Ga", 0.1667, 0.3333, 0.5135], ["Ga", 0.3333, 0.6667, 0.5135], ["Ga", 0.3333, 0.1667, 0.5135], ["Ga", 0.5, 0.5, 0.5135], ["Ga", 0.6667, 0.8333, 0.5135], ["Ga", 0.5, 0.0, 0.5135], ["Ga", 0.6667, 0.3333, 0.5135], ["Ga", 0.8333, 0.6667, 0.5135], ["Ga", 0.8333, 0.1667, 0.5135], ["N", 0.1667, 0.6667, 0.4991], ["N", 0.3333, 1.0, 0.4991], ["N", 0.1667, 0.1667, 0.4991], ["N", 0.3333, 0.5, 0.4991], ["N", 0.5, 0.8333, 0.4991], ["N", 0.5, 0.3333, 0.4991], ["N", 0.6667, 0.6667, 0.4991], ["N", 0.8333, 1.0, 0.4991], ["N", 0.6667, 0.1667, 0.4991], ["N", 0.8333, 0.5, 0.4991], ["N", 0.0, 0.8333, 0.4991], ["N", 1.0, 0.3333, 0.4991], ["Ga", 0.1667, 0.6667, 0.4552], ["Ga", 0.3333, 1.0, 0.4552], ["Ga", 0.1667, 0.1667, 0.4552], ["Ga", 0.3333, 0.5, 0.4552], ["Ga", 0.5, 0.8333, 0.4552], ["Ga", 0.5, 0.3333, 0.4552], ["Ga", 0.6667, 0.6667, 0.4552], ["Ga", 0.8333, 1.0, 0.4552], ["Ga", 0.6667, 0.1667, 0.4552], ["Ga", 0.8333, 0.5, 0.4552], ["Ga", 0.0, 0.8333, 0.4552], ["Ga", 1.0, 0.3333, 0.4552], ["N", 0.0, 0.5, 0.4408], ["N", 0.1667, 0.8333, 0.4408], ["N", 0.0, 0.0, 0.4408], ["N", 0.1667, 0.3333, 0.4408], ["N", 0.3333, 0.6667, 0.4408], ["N", 0.3333, 0.1667, 0.4408], ["N", 0.5, 0.5, 0.4408], ["N", 0.6667, 0.8333, 0.4408], ["N", 0.5, 0.0, 0.4408], ["N", 0.6667, 0.3333, 0.4408], ["N", 0.8333, 0.6667, 0.4408], ["N", 0.8333, 0.1667, 0.4408], ["Ga", 0.0, 0.5, 0.3968], ["Ga", 0.1667, 0.8333, 0.3968], ["Ga", 0.0, 0.0, 0.3968], ["Ga", 0.1667, 0.3333, 0.3968], ["Ga", 0.3333, 0.6667, 0.3968], ["Ga", 0.3333, 0.1667, 0.3968], ["Ga", 0.5, 0.5, 0.3968], ["Ga", 0.6667, 0.8333, 0.3968], ["Ga", 0.5, 0.0, 0.3968], ["Ga", 0.6667, 0.3333, 0.3968], ["Ga", 0.8333, 0.6667, 0.3968], ["Ga", 0.8333, 0.1667, 0.3968], ["N", 0.1667, 0.6667, 0.3825], ["N", 0.3333, 1.0, 0.3825], ["N", 0.1667, 0.1667, 0.3825], ["N", 0.3333, 0.5, 0.3825], ["N", 0.5, 0.8333, 0.3825], ["N", 0.5, 0.3333, 0.3825], ["N", 0.6667, 0.6667, 0.3825], ["N", 0.8333, 1.0, 0.3825], ["N", 0.6667, 0.1667, 0.3825], ["N", 0.8333, 0.5, 0.3825], ["N", 0.0, 0.8333, 0.3825], ["N", 1.0, 0.3333, 0.3825], ["H", 0.3333, 1.0, 0.3595], ["H", 0.1667, 0.1667, 0.3595], ["H", 0.3333, 0.5, 0.3595], ["H", 0.5, 0.8333, 0.3595], ["H", 0.6667, 0.6667, 0.3595], ["H", 0.6667, 0.1667, 0.3595], ["H", 0.8333, 0.5, 0.3595], ["H", 0.0, 0.8333, 0.3595], ["H", 1.0, 0.3333, 0.3595], ["Ga", 0.999, 0.4972, 0.0015], ["Ga", 0.1644, 0.8319, 0.0007], ["Ga", 0.9971, 0.9985, 0.0015], ["Ga", 0.1641, 0.3332, 0.9993], ["Ga", 0.3332, 0.6666, 0.9987], ["Ga", 0.3293, 0.1654, 0.0001], ["Ga", 0.4981, 0.4987, 0.9999], ["Ga", 0.667, 0.8327, 0.9992], ["Ga", 0.4975, 0.0007, 0.0003], ["Ga", 0.6683, 0.3327, 0.0013], ["Ga", 0.8316, 0.6656, 0.9978], ["Ga", 0.8299, 0.1637, 0.0005], ["N", 0.1679, 0.6658, 0.0142], ["N", 0.3308, 0.999, 0.0146], ["N", 0.1653, 0.1682, 0.0152], ["N", 0.333, 0.5004, 0.0137], ["N", 0.4999, 0.8332, 0.0135], ["N", 0.4982, 0.3333, 0.0143], ["N", 0.665, 0.6653, 0.0133], ["N", 0.8285, 0.9969, 0.0147], ["N", 0.6633, 0.1638, 0.015], ["N", 0.8336, 0.5016, 0.0146], ["N", 0.997, 0.8303, 0.0145], ["N", 0.9981, 0.331, 0.0151], ["Ga", 0.1674, 0.6667, 0.0582], ["Ga", 0.3332, 0.0, 0.0584], ["Ga", 0.1669, 0.1673, 0.0584], ["Ga", 0.3332, 0.4999, 0.0578], ["Ga", 0.5002, 0.8331, 0.0577], ["Ga", 0.4996, 0.3334, 0.0582], ["Ga", 0.6669, 0.6666, 0.0577], ["Ga", 0.8325, 0.9995, 0.0584], ["Ga", 0.6663, 0.1661, 0.0585], ["Ga", 0.8335, 0.5008, 0.0583], ["Ga", 0.9994, 0.8326, 0.0582], ["Ga", 0.0002, 0.3328, 0.0585], ["N", 0.0, 0.5, 0.0727], ["N", 0.1667, 0.8333, 0.0727], ["N", 0.0, 0.0, 0.0727], ["N", 0.1667, 0.3333, 0.0727], ["N", 0.3333, 0.6667, 0.0727], ["N", 0.3333, 0.1667, 0.0727], ["N", 0.5, 0.5, 0.0727], ["N", 0.6667, 0.8333, 0.0727], ["N", 0.5, 0.0, 0.0727], ["N", 0.6667, 0.3333, 0.0727], ["N", 0.8333, 0.6667, 0.0727], ["N", 0.8333, 0.1667, 0.0727], ["Ga", 0.0, 0.5, 0.1167], ["Ga", 0.1667, 0.8333, 0.1167], ["Ga", 0.0, 0.0, 0.1167], ["Ga", 0.1667, 0.3333, 0.1167], ["Ga", 0.3333, 0.6667, 0.1167], ["Ga", 0.3333, 0.1667, 0.1167], ["Ga", 0.5, 0.5, 0.1167], ["Ga", 0.6667, 0.8333, 0.1167], ["Ga", 0.5, 0.0, 0.1167], ["Ga", 0.6667, 0.3333, 0.1167], ["Ga", 0.8333, 0.6667, 0.1167], ["Ga", 0.8333, 0.1667, 0.1167], ["N", 0.1667, 0.6667, 0.131], ["N", 0.3333, 1.0, 0.131], ["N", 0.1667, 0.1667, 0.131], ["N", 0.3333, 0.5, 0.131], ["N", 0.5, 0.8333, 0.131], ["N", 0.5, 0.3333, 0.131], ["N", 0.6667, 0.6667, 0.131], ["N", 0.8333, 1.0, 0.131], ["N", 0.6667, 0.1667, 0.131], ["N", 0.8333, 0.5, 0.131], ["N", 0.0, 0.8333, 0.131], ["N", 1.0, 0.3333, 0.131], ["Ga", 0.1667, 0.6667, 0.175], ["Ga", 0.3333, 1.0, 0.175], ["Ga", 0.1667, 0.1667, 0.175], ["Ga", 0.3333, 0.5, 0.175], ["Ga", 0.5, 0.8333, 0.175], ["Ga", 0.5, 0.3333, 0.175], ["Ga", 0.6667, 0.6667, 0.175], ["Ga", 0.8333, 1.0, 0.175], ["Ga", 0.6667, 0.1667, 0.175], ["Ga", 0.8333, 0.5, 0.175], ["Ga", 0.0, 0.8333, 0.175], ["Ga", 1.0, 0.3333, 0.175], ["N", 0.0, 0.5, 0.1894], ["N", 0.1667, 0.8333, 0.1894], ["N", 0.0, 0.0, 0.1894], ["N", 0.1667, 0.3333, 0.1894], ["N", 0.3333, 0.6667, 0.1894], ["N", 0.3333, 0.1667, 0.1894], ["N", 0.5, 0.5, 0.1894], ["N", 0.6667, 0.8333, 0.1894], ["N", 0.5, 0.0, 0.1894], ["N", 0.6667, 0.3333, 0.1894], ["N", 0.8333, 0.6667, 0.1894], ["N", 0.8333, 0.1667, 0.1894], ["Ga", 0.0, 0.5, 0.2333], ["Ga", 0.1667, 0.8333, 0.2333], ["Ga", 0.0, 0.0, 0.2333], ["Ga", 0.1667, 0.3333, 0.2333], ["Ga", 0.3333, 0.6667, 0.2333], ["Ga", 0.3333, 0.1667, 0.2333], ["Ga", 0.5, 0.5, 0.2333], ["Ga", 0.6667, 0.8333, 0.2333], ["Ga", 0.5, 0.0, 0.2333], ["Ga", 0.6667, 0.3333, 0.2333], ["Ga", 0.8333, 0.6667, 0.2333], ["Ga", 0.8333, 0.1667, 0.2333], ["N", 0.1667, 0.6667, 0.2477], ["N", 0.3333, 1.0, 0.2477], ["N", 0.1667, 0.1667, 0.2477], ["N", 0.3333, 0.5, 0.2477], ["N", 0.5, 0.8333, 0.2477], ["N", 0.5, 0.3333, 0.2477], ["N", 0.6667, 0.6667, 0.2477], ["N", 0.8333, 1.0, 0.2477], ["N", 0.6667, 0.1667, 0.2477], ["N", 0.8333, 0.5, 0.2477], ["N", 0.0, 0.8333, 0.2477], ["N", 1.0, 0.3333, 0.2477], ["H", 0.3333, 1.0, 0.2706], ["H", 0.1667, 0.1667, 0.2706], ["H", 0.3333, 0.5, 0.2706], ["H", 0.5, 0.8333, 0.2706], ["H", 0.6667, 0.6667, 0.2706], ["H", 0.6667, 0.1667, 0.2706], ["H", 0.8333, 0.5, 0.2706], ["H", 0.0, 0.8333, 0.2706], ["H", 1.0, 0.3333, 0.2706], ["O", 0.8311, 0.1991, 0.6711], ["N", 0.7834, 0.4402, 0.7838], ["O", 0.0561, 0.9673, 0.7289], ["O", 0.675, 0.6463, 0.7899], ["O", 0.8542, 0.4666, 0.8443], ["N", 0.4653, 0.1671, 0.9009], ["Sc", 0.4955, 0.3552, 0.696], ["Hf", 0.5057, 0.8468, 0.933], ["O", 0.1459, 0.2945, 0.671], ["Sc", 0.8205, 0.3002, 0.76], ["O", 0.5387, 0.8695, 0.7832], ["N", 0.8272, 0.6658, 0.9548], ["Hf", 0.6733, 0.6647, 0.9313], ["O", 0.7964, 0.9051, 0.7373], ["N", 0.1633, 0.3432, 0.9564], ["N", 0.3304, 0.2395, 0.7285], ["O", 0.1138, 0.0696, 0.8509], ["Hf", 0.3164, 0.4934, 0.9291], ["O", 0.1868, 0.6032, 0.8382], ["Sc", 0.9751, 0.5698, 0.8054], ["Sc", 0.4887, 0.5144, 0.8144], ["O", 0.748, 0.9055, 0.8322], ["O", 0.2768, 0.0362, 0.7812], ["Hf", 0.5095, 0.3122, 0.937], ["Sc", 0.7824, 0.5706, 0.8711], ["Hf", 0.6643, 0.0289, 0.8108], ["O", 0.4938, 0.6764, 0.907], ["Sc", 0.1509, 0.3953, 0.8114], ["O", 0.3492, 0.6906, 0.6718], ["O", 0.18, 0.5219, 0.9035], ["Hf", 0.6451, 0.9487, 0.7445], ["O", 0.4981, 0.4961, 0.9547], ["O", 0.012, 0.192, 0.9072], ["O", 0.0117, 0.9802, 0.7933], ["O", 0.9997, 0.4972, 0.9595], ["O", 0.1599, 0.7327, 0.7261], ["O", 0.3298, 0.1826, 0.671], ["O", 0.0427, 0.209, 0.7236], ["O", 0.2699, 0.5067, 0.7259], ["Sc", 0.133, 0.854, 0.7615], ["Sc", 0.1548, 0.5671, 0.7497], ["Hf", 0.4604, 0.0284, 0.8686], ["O", 0.4042, 0.0114, 0.7268], ["O", 0.6052, 0.9521, 0.8935], ["O", 0.4814, 0.6546, 0.8408], ["Sc", 0.3076, 0.9862, 0.9349], ["O", 0.4726, 0.9782, 0.9581], ["Hf", 0.4465, 0.3157, 0.8724], ["O", 0.1598, 0.2497, 0.7831], ["O", 0.8276, 0.1761, 0.9599], ["O", 0.4845, 0.8914, 0.8396], ["O", 0.4819, 0.499, 0.671], ["O", 0.3057, 0.3392, 0.8379], ["Hf", 0.1635, 0.1442, 0.6983], ["Sc", 0.2348, 0.1449, 0.8119], ["O", 0.1412, 0.9889, 0.9106], ["O", 0.4762, 0.3461, 0.786], ["Sc", 0.0102, 0.3358, 0.6933], ["Hf", 0.8487, 0.8079, 0.8085], ["O", 0.6396, 0.3306, 0.6704], ["Hf", 0.9791, 0.0841, 0.7597], ["O", 0.965, 0.4436, 0.7271], ["O", 0.8676, 0.3655, 0.9036], ["O", 0.8712, 0.6864, 0.6709], ["O", 0.6572, 0.326, 0.9607], ["O", 0.1996, 0.7176, 0.7835], ["O", 0.7116, 0.1383, 0.728], ["Hf", 0.076, 0.8954, 0.8718], ["O", 0.1694, 0.8121, 0.6718], ["Sc", 0.8568, 0.3042, 0.8637], ["O", 0.4817, 0.8069, 0.721], ["Sc", 0.3623, 0.7269, 0.8097], ["O", 0.6673, 0.1657, 0.845], ["N", 0.3106, 0.3273, 0.9027], ["O", 0.3357, 0.538, 0.7898], ["Sc", 0.1358, 0.2473, 0.8716], ["N", 0.3245, 0.1621, 0.9573], ["O", 0.3551, 0.6691, 0.9566], ["Hf", 0.3405, 0.8499, 0.6968], ["O", 0.027, 0.4311, 0.7845], ["O", 0.9599, 0.7279, 0.7857], ["O", 0.343, 0.8448, 0.9041], ["O", 0.8477, 0.6626, 0.7265], ["O", 0.4213, 0.1649, 0.8407], ["Sc", 0.4569, 0.6295, 0.6996], ["O", 0.998, 0.0158, 0.9613], ["Hf", 0.9653, 0.3203, 0.9355], ["Sc", 0.6527, 0.1741, 0.6888], ["O", 0.6044, 0.46, 0.844], ["O", 0.6191, 0.4695, 0.903], ["O", 0.6861, 0.8031, 0.6767], ["O", 0.4969, 1.0, 0.6702], ["O", 0.6203, 0.3338, 0.7319], ["Hf", 0.7011, 0.5298, 0.7549], ["O", 0.0166, 0.4991, 0.6695], ["O", 0.0186, 0.2958, 0.8456], ["O", 0.0183, 0.685, 0.8925], ["O", 0.1589, 0.8197, 0.9587], ["N", 0.8184, 0.1042, 0.7786], ["Sc", 0.6315, 0.3148, 0.8146], ["O", 0.2379, 0.8853, 0.8581], ["O", 0.6528, 0.8163, 0.9558], ["O", 0.5932, 0.1535, 0.7859], ["O", 0.9091, 0.7498, 0.8449], ["Hf", 0.8578, 0.8283, 0.6993], ["Sc", 0.9922, 0.629, 0.6961], ["Hf", 0.1425, 0.1541, 0.9369], ["O", 0.5311, 0.5272, 0.7313], ["Hf", 0.4423, 0.1675, 0.7541], ["O", 0.7496, 0.7451, 0.889], ["Sc", 0.3355, 0.3999, 0.7522], ["Hf", 0.6139, 0.8025, 0.8682], ["O", 0.9987, 0.9861, 0.6721], ["Sc", 0.9936, 0.6568, 0.94], ["Hf", 0.1926, 0.6784, 0.8791]]}, "structure_after_r2scan": {"lattice_angstrom": [[9.567, 5.524, 0.0], [-9.567, 5.524, 0.0], [0.0, 0.0, 44.525]], "sites_fractional": [["Ga", 0.003, 0.4998, 0.6289], ["Ga", 0.1685, 0.8334, 0.6308], ["Ga", 0.001, 0.0001, 0.6298], ["Ga", 0.1655, 0.33, 0.6304], ["Ga", 0.3343, 0.6689, 0.6309], ["Ga", 0.3346, 0.1688, 0.6296], ["Ga", 0.4988, 0.5012, 0.6296], ["Ga", 0.6708, 0.8301, 0.6341], ["Ga", 0.5017, 0.0003, 0.6278], ["Ga", 0.6649, 0.3357, 0.629], ["Ga", 0.8388, 0.6686, 0.6307], ["Ga", 0.8324, 0.1699, 0.6296], ["N", 0.1694, 0.6683, 0.6154], ["N", 0.3335, 0.0008, 0.6158], ["N", 0.1662, 0.1653, 0.6153], ["N", 0.3307, 0.5004, 0.6164], ["N", 0.5062, 0.8329, 0.6167], ["N", 0.4989, 0.3358, 0.6149], ["N", 0.6702, 0.6669, 0.6167], ["N", 0.832, 0.9997, 0.6175], ["N", 0.6663, 0.1691, 0.6148], ["N", 0.8351, 0.5009, 0.616], ["N", 0.0037, 0.8354, 0.6156], ["N", 0.0012, 0.3327, 0.6151], ["Ga", 0.1675, 0.6673, 0.5719], ["Ga", 0.3327, 0.0, 0.5719], ["Ga", 0.1665, 0.1665, 0.5718], ["Ga", 0.3325, 0.5, 0.5723], ["Ga", 0.5015, 0.8327, 0.5725], ["Ga", 0.4997, 0.3337, 0.5715], ["Ga", 0.6675, 0.6672, 0.5725], ["Ga", 0.8324, 0.9993, 0.5728], ["Ga", 0.6669, 0.1673, 0.5714], ["Ga", 0.8336, 0.5005, 0.572], ["Ga", 0.0009, 0.8337, 0.572], ["Ga", 0.0005, 0.3333, 0.5717], ["N", 0.0, 0.5, 0.5574], ["N", 0.1667, 0.8333, 0.5574], ["N", 0.0, 0.0, 0.5574], ["N", 0.1667, 0.3333, 0.5574], ["N", 0.3333, 0.6667, 0.5574], ["N", 0.3333, 0.1667, 0.5574], ["N", 0.5, 0.5, 0.5574], ["N", 0.6667, 0.8333, 0.5574], ["N", 0.5, 0.0, 0.5574], ["N", 0.6667, 0.3333, 0.5574], ["N", 0.8333, 0.6667, 0.5574], ["N", 0.8333, 0.1667, 0.5574], ["Ga", 0.0, 0.5, 0.5135], ["Ga", 0.1667, 0.8333, 0.5135], ["Ga", 0.0, 0.0, 0.5135], ["Ga", 0.1667, 0.3333, 0.5135], ["Ga", 0.3333, 0.6667, 0.5135], ["Ga", 0.3333, 0.1667, 0.5135], ["Ga", 0.5, 0.5, 0.5135], ["Ga", 0.6667, 0.8333, 0.5135], ["Ga", 0.5, 0.0, 0.5135], ["Ga", 0.6667, 0.3333, 0.5135], ["Ga", 0.8333, 0.6667, 0.5135], ["Ga", 0.8333, 0.1667, 0.5135], ["N", 0.1667, 0.6667, 0.4991], ["N", 0.3333, 1.0, 0.4991], ["N", 0.1667, 0.1667, 0.4991], ["N", 0.3333, 0.5, 0.4991], ["N", 0.5, 0.8333, 0.4991], ["N", 0.5, 0.3333, 0.4991], ["N", 0.6667, 0.6667, 0.4991], ["N", 0.8333, 1.0, 0.4991], ["N", 0.6667, 0.1667, 0.4991], ["N", 0.8333, 0.5, 0.4991], ["N", 0.0, 0.8333, 0.4991], ["N", 1.0, 0.3333, 0.4991], ["Ga", 0.1667, 0.6667, 0.4552], ["Ga", 0.3333, 1.0, 0.4552], ["Ga", 0.1667, 0.1667, 0.4552], ["Ga", 0.3333, 0.5, 0.4552], ["Ga", 0.5, 0.8333, 0.4552], ["Ga", 0.5, 0.3333, 0.4552], ["Ga", 0.6667, 0.6667, 0.4552], ["Ga", 0.8333, 1.0, 0.4552], ["Ga", 0.6667, 0.1667, 0.4552], ["Ga", 0.8333, 0.5, 0.4552], ["Ga", 0.0, 0.8333, 0.4552], ["Ga", 1.0, 0.3333, 0.4552], ["N", 0.0, 0.5, 0.4408], ["N", 0.1667, 0.8333, 0.4408], ["N", 0.0, 0.0, 0.4408], ["N", 0.1667, 0.3333, 0.4408], ["N", 0.3333, 0.6667, 0.4408], ["N", 0.3333, 0.1667, 0.4408], ["N", 0.5, 0.5, 0.4408], ["N", 0.6667, 0.8333, 0.4408], ["N", 0.5, 0.0, 0.4408], ["N", 0.6667, 0.3333, 0.4408], ["N", 0.8333, 0.6667, 0.4408], ["N", 0.8333, 0.1667, 0.4408], ["Ga", 0.0, 0.5, 0.3968], ["Ga", 0.1667, 0.8333, 0.3968], ["Ga", 0.0, 0.0, 0.3968], ["Ga", 0.1667, 0.3333, 0.3968], ["Ga", 0.3333, 0.6667, 0.3968], ["Ga", 0.3333, 0.1667, 0.3968], ["Ga", 0.5, 0.5, 0.3968], ["Ga", 0.6667, 0.8333, 0.3968], ["Ga", 0.5, 0.0, 0.3968], ["Ga", 0.6667, 0.3333, 0.3968], ["Ga", 0.8333, 0.6667, 0.3968], ["Ga", 0.8333, 0.1667, 0.3968], ["N", 0.1667, 0.6667, 0.3825], ["N", 0.3333, 1.0, 0.3825], ["N", 0.1667, 0.1667, 0.3825], ["N", 0.3333, 0.5, 0.3825], ["N", 0.5, 0.8333, 0.3825], ["N", 0.5, 0.3333, 0.3825], ["N", 0.6667, 0.6667, 0.3825], ["N", 0.8333, 1.0, 0.3825], ["N", 0.6667, 0.1667, 0.3825], ["N", 0.8333, 0.5, 0.3825], ["N", 0.0, 0.8333, 0.3825], ["N", 1.0, 0.3333, 0.3825], ["H", 0.3333, 1.0, 0.3595], ["H", 0.1667, 0.1667, 0.3595], ["H", 0.3333, 0.5, 0.3595], ["H", 0.5, 0.8333, 0.3595], ["H", 0.6667, 0.6667, 0.3595], ["H", 0.6667, 0.1667, 0.3595], ["H", 0.8333, 0.5, 0.3595], ["H", 0.0, 0.8333, 0.3595], ["H", 1.0, 0.3333, 0.3595], ["Ga", 0.9995, 0.4978, 0.0017], ["Ga", 0.1644, 0.8317, 0.0005], ["Ga", 0.9977, 0.9992, 0.0015], ["Ga", 0.1647, 0.334, 0.999], ["Ga", 0.3343, 0.6673, 0.9987], ["Ga", 0.3298, 0.1657, 0.9998], ["Ga", 0.4986, 0.4992, 0.9998], ["Ga", 0.6675, 0.8333, 0.9993], ["Ga", 0.4978, 0.0008, 0.0003], ["Ga", 0.6683, 0.3327, 0.0013], ["Ga", 0.8325, 0.6658, 0.9976], ["Ga", 0.8308, 0.1647, 0.0005], ["N", 0.1687, 0.6664, 0.0141], ["N", 0.3309, 0.999, 0.0144], ["N", 0.166, 0.1688, 0.0149], ["N", 0.3338, 0.5011, 0.0136], ["N", 0.5007, 0.8338, 0.0136], ["N", 0.4987, 0.3339, 0.0142], ["N", 0.6657, 0.6658, 0.0132], ["N", 0.8294, 0.9977, 0.0147], ["N", 0.6639, 0.1641, 0.0149], ["N", 0.8338, 0.5015, 0.0146], ["N", 0.9977, 0.8309, 0.0144], ["N", 0.9988, 0.3316, 0.0151], ["Ga", 0.1675, 0.6669, 0.0581], ["Ga", 0.333, 0.0001, 0.0582], ["Ga", 0.167, 0.1675, 0.0583], ["Ga", 0.3332, 0.5, 0.0578], ["Ga", 0.5002, 0.8333, 0.0578], ["Ga", 0.4995, 0.3335, 0.0581], ["Ga", 0.667, 0.6666, 0.0577], ["Ga", 0.8325, 0.9997, 0.0583], ["Ga", 0.6663, 0.1661, 0.0585], ["Ga", 0.8334, 0.5008, 0.0582], ["Ga", 0.9994, 0.8326, 0.0581], ["Ga", 0.0002, 0.3329, 0.0585], ["N", 0.0, 0.5, 0.0727], ["N", 0.1667, 0.8333, 0.0727], ["N", 0.0, 0.0, 0.0727], ["N", 0.1667, 0.3333, 0.0727], ["N", 0.3333, 0.6667, 0.0727], ["N", 0.3333, 0.1667, 0.0727], ["N", 0.5, 0.5, 0.0727], ["N", 0.6667, 0.8333, 0.0727], ["N", 0.5, 0.0, 0.0727], ["N", 0.6667, 0.3333, 0.0727], ["N", 0.8333, 0.6667, 0.0727], ["N", 0.8333, 0.1667, 0.0727], ["Ga", 0.0, 0.5, 0.1167], ["Ga", 0.1667, 0.8333, 0.1167], ["Ga", 0.0, 0.0, 0.1167], ["Ga", 0.1667, 0.3333, 0.1167], ["Ga", 0.3333, 0.6667, 0.1167], ["Ga", 0.3333, 0.1667, 0.1167], ["Ga", 0.5, 0.5, 0.1167], ["Ga", 0.6667, 0.8333, 0.1167], ["Ga", 0.5, 0.0, 0.1167], ["Ga", 0.6667, 0.3333, 0.1167], ["Ga", 0.8333, 0.6667, 0.1167], ["Ga", 0.8333, 0.1667, 0.1167], ["N", 0.1667, 0.6667, 0.131], ["N", 0.3333, 1.0, 0.131], ["N", 0.1667, 0.1667, 0.131], ["N", 0.3333, 0.5, 0.131], ["N", 0.5, 0.8333, 0.131], ["N", 0.5, 0.3333, 0.131], ["N", 0.6667, 0.6667, 0.131], ["N", 0.8333, 1.0, 0.131], ["N", 0.6667, 0.1667, 0.131], ["N", 0.8333, 0.5, 0.131], ["N", 0.0, 0.8333, 0.131], ["N", 1.0, 0.3333, 0.131], ["Ga", 0.1667, 0.6667, 0.175], ["Ga", 0.3333, 1.0, 0.175], ["Ga", 0.1667, 0.1667, 0.175], ["Ga", 0.3333, 0.5, 0.175], ["Ga", 0.5, 0.8333, 0.175], ["Ga", 0.5, 0.3333, 0.175], ["Ga", 0.6667, 0.6667, 0.175], ["Ga", 0.8333, 1.0, 0.175], ["Ga", 0.6667, 0.1667, 0.175], ["Ga", 0.8333, 0.5, 0.175], ["Ga", 0.0, 0.8333, 0.175], ["Ga", 1.0, 0.3333, 0.175], ["N", 0.0, 0.5, 0.1894], ["N", 0.1667, 0.8333, 0.1894], ["N", 0.0, 0.0, 0.1894], ["N", 0.1667, 0.3333, 0.1894], ["N", 0.3333, 0.6667, 0.1894], ["N", 0.3333, 0.1667, 0.1894], ["N", 0.5, 0.5, 0.1894], ["N", 0.6667, 0.8333, 0.1894], ["N", 0.5, 0.0, 0.1894], ["N", 0.6667, 0.3333, 0.1894], ["N", 0.8333, 0.6667, 0.1894], ["N", 0.8333, 0.1667, 0.1894], ["Ga", 0.0, 0.5, 0.2333], ["Ga", 0.1667, 0.8333, 0.2333], ["Ga", 0.0, 0.0, 0.2333], ["Ga", 0.1667, 0.3333, 0.2333], ["Ga", 0.3333, 0.6667, 0.2333], ["Ga", 0.3333, 0.1667, 0.2333], ["Ga", 0.5, 0.5, 0.2333], ["Ga", 0.6667, 0.8333, 0.2333], ["Ga", 0.5, 0.0, 0.2333], ["Ga", 0.6667, 0.3333, 0.2333], ["Ga", 0.8333, 0.6667, 0.2333], ["Ga", 0.8333, 0.1667, 0.2333], ["N", 0.1667, 0.6667, 0.2477], ["N", 0.3333, 1.0, 0.2477], ["N", 0.1667, 0.1667, 0.2477], ["N", 0.3333, 0.5, 0.2477], ["N", 0.5, 0.8333, 0.2477], ["N", 0.5, 0.3333, 0.2477], ["N", 0.6667, 0.6667, 0.2477], ["N", 0.8333, 1.0, 0.2477], ["N", 0.6667, 0.1667, 0.2477], ["N", 0.8333, 0.5, 0.2477], ["N", 0.0, 0.8333, 0.2477], ["N", 1.0, 0.3333, 0.2477], ["H", 0.3333, 1.0, 0.2706], ["H", 0.1667, 0.1667, 0.2706], ["H", 0.3333, 0.5, 0.2706], ["H", 0.5, 0.8333, 0.2706], ["H", 0.6667, 0.6667, 0.2706], ["H", 0.6667, 0.1667, 0.2706], ["H", 0.8333, 0.5, 0.2706], ["H", 0.0, 0.8333, 0.2706], ["H", 1.0, 0.3333, 0.2706], ["O", 0.8215, 0.1984, 0.6702], ["N", 0.7952, 0.4482, 0.784], ["O", 0.0582, 0.9736, 0.7284], ["O", 0.6832, 0.6517, 0.7895], ["O", 0.8589, 0.4689, 0.8443], ["N", 0.4674, 0.1692, 0.9006], ["Sc", 0.501, 0.3612, 0.6956], ["Hf", 0.5107, 0.8506, 0.9331], ["O", 0.1372, 0.2958, 0.6714], ["Sc", 0.8431, 0.3135, 0.7612], ["O", 0.5441, 0.8808, 0.7832], ["N", 0.8281, 0.6633, 0.9547], ["Hf", 0.6764, 0.6665, 0.9315], ["O", 0.7976, 0.9222, 0.7357], ["N", 0.1654, 0.3448, 0.9561], ["N", 0.3398, 0.24, 0.7283], ["O", 0.1191, 0.0717, 0.85], ["Hf", 0.3195, 0.4968, 0.9289], ["O", 0.1931, 0.6103, 0.8384], ["Sc", 0.9881, 0.5758, 0.8062], ["Sc", 0.4971, 0.5186, 0.8138], ["O", 0.7541, 0.908, 0.8325], ["O", 0.2883, 0.0404, 0.7793], ["Hf", 0.5109, 0.314, 0.9368], ["Sc", 0.786, 0.574, 0.8709], ["Hf", 0.6734, 0.0315, 0.8116], ["O", 0.4969, 0.6792, 0.907], ["Sc", 0.1604, 0.3968, 0.8111], ["O", 0.3582, 0.6982, 0.6724], ["O", 0.1827, 0.528, 0.9041], ["Hf", 0.6493, 0.975, 0.7443], ["O", 0.4996, 0.4976, 0.9548], ["O", 0.0138, 0.1949, 0.9065], ["O", 0.0199, 0.9811, 0.7918], ["O", 0.0014, 0.4976, 0.9599], ["O", 0.1801, 0.7534, 0.7269], ["O", 0.3303, 0.1886, 0.6706], ["O", 0.0603, 0.2252, 0.7254], ["O", 0.2881, 0.5205, 0.727], ["Sc", 0.1318, 0.8575, 0.7625], ["Sc", 0.1697, 0.5796, 0.7497], ["Hf", 0.464, 0.0334, 0.8681], ["O", 0.4768, 0.0391, 0.7265], ["O", 0.6135, 0.9552, 0.8944], ["O", 0.4896, 0.6567, 0.8406], ["Sc", 0.3086, 0.9856, 0.9349], ["O", 0.473, 0.9785, 0.9584], ["Hf", 0.451, 0.3193, 0.8721], ["O", 0.1697, 0.2519, 0.7833], ["O", 0.8319, 0.1775, 0.9598], ["O", 0.4913, 0.8914, 0.8409], ["O", 0.4848, 0.5031, 0.6709], ["O", 0.3129, 0.3414, 0.8374], ["Hf", 0.1663, 0.1515, 0.698], ["Sc", 0.244, 0.1475, 0.8113], ["O", 0.1431, 0.9916, 0.9103], ["O", 0.4886, 0.3503, 0.7851], ["Sc", 0.9932, 0.3279, 0.6946], ["Hf", 0.8545, 0.813, 0.8085], ["O", 0.6393, 0.3302, 0.6701], ["Hf", 0.9831, 0.0869, 0.7591], ["O", 0.9828, 0.4632, 0.7277], ["O", 0.8741, 0.3743, 0.9038], ["O", 0.8795, 0.6924, 0.6716], ["O", 0.6555, 0.3236, 0.9607], ["O", 0.2063, 0.7235, 0.7843], ["O", 0.7627, 0.1707, 0.7263], ["Hf", 0.0798, 0.8984, 0.8716], ["O", 0.1817, 0.8176, 0.6721], ["Sc", 0.8652, 0.3094, 0.8641], ["O", 0.4978, 0.8154, 0.7208], ["Sc", 0.3708, 0.7322, 0.8098], ["O", 0.6747, 0.1697, 0.8452], ["N", 0.3138, 0.3306, 0.9023], ["O", 0.3444, 0.542, 0.7899], ["Sc", 0.1394, 0.2479, 0.8711], ["N", 0.3251, 0.163, 0.9569], ["O", 0.3592, 0.6711, 0.9568], ["Hf", 0.3583, 0.8569, 0.6968], ["O", 0.0396, 0.4382, 0.7845], ["O", 0.9666, 0.7303, 0.7874], ["O", 0.3483, 0.8497, 0.9042], ["O", 0.8602, 0.6757, 0.7278], ["O", 0.4272, 0.1681, 0.8401], ["Sc", 0.4708, 0.6373, 0.7004], ["O", 0.9997, 0.0163, 0.9613], ["Hf", 0.9685, 0.3222, 0.9355], ["Sc", 0.6479, 0.1789, 0.6921], ["O", 0.6116, 0.4635, 0.8436], ["O", 0.6216, 0.4718, 0.9027], ["O", 0.691, 0.8044, 0.6762], ["O", 0.5011, 0.007, 0.6694], ["O", 0.6318, 0.341, 0.7307], ["Hf", 0.7109, 0.5352, 0.7545], ["O", 0.0146, 0.4995, 0.6702], ["O", 0.0281, 0.3047, 0.8456], ["O", 0.0229, 0.6892, 0.8922], ["O", 0.1581, 0.8188, 0.9584], ["N", 0.8272, 0.1097, 0.7799], ["Sc", 0.6461, 0.3227, 0.8148], ["O", 0.2421, 0.8894, 0.8579], ["O", 0.6555, 0.8173, 0.9562], ["O", 0.6083, 0.1625, 0.7852], ["O", 0.9105, 0.7545, 0.8452], ["Hf", 0.8622, 0.8356, 0.6997], ["Sc", 0.0077, 0.6417, 0.6963], ["Hf", 0.1419, 0.1532, 0.9366], ["O", 0.5403, 0.5296, 0.7309], ["Hf", 0.4596, 0.1781, 0.7545], ["O", 0.7533, 0.7468, 0.8894], ["Sc", 0.3404, 0.4012, 0.7518], ["Hf", 0.6182, 0.8054, 0.8686], ["O", 0.0018, 0.9919, 0.6722], ["Sc", 0.9945, 0.6541, 0.9393], ["Hf", 0.1982, 0.6839, 0.8792]]}, "definitions": "The barrier for holes is the channel's valence edge less the insulator's, and that for electrons is the insulator's conduction edge less the channel's. By our own rule, the glass's valence edge passes over one filled level for every 20 anions, which in oxides usually puts it 0.2 to 0.7 eV under the highest, and with nitrogen can put it further. Its conduction edge passes over up to as many empty levels that are spread over fewer than ten atoms.", "run_times": ["r²SCAN and HSE06 on the channel's crystal (4 atoms): 11 s on 16 vCPUs (Intel Xeon).", "melt, quench and vibrations of the glass with PET-MAD, 6 runs (101 atoms): 1,598 to 2,360 s each on 4 vCPUs (AMD EPYC).", "r²SCAN relaxation of the glass in the DFT code, 6 runs (101 atoms): 128 to 354 s each on 16 vCPUs (AMD EPYC, Intel Xeon).", "levels of the glass in the DFT code, once with HSE06 and twice with dielectric-dependent PBE0, 6 runs (101 atoms): 364 to 923 s each on 16 vCPUs (AMD EPYC, Intel Xeon).", "melt and quench of the insulator on the channel with PET-MAD, 10 runs (283 atoms): 677 to 1,950 s each on 16 vCPUs (AMD EPYC, Intel Xeon).", "r²SCAN relaxation of the stack in the DFT code, 10 runs (373 atoms): 375 to 1,369 s each on 16 vCPUs (AMD EPYC, Intel Xeon)."]}